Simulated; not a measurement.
{"formula": "ZrVBr6", "space_group": "P-31m", "property": "magnetocrystalline anisotropy and orbital moments", "method": {"name": "r²SCAN with spin–orbit coupling, in the projected form, by second variation", "program": "dft", "known_error": "On insulators with first-row d³ or high-spin d⁵ ions in our tests, it missed the measured anisotropy by up to 0.35 meV per magnetic atom. On eight of those in the DFT code, second variation missed by up to 0.13 meV, which was half of that crystal's measured value, and gave the wrong sign for one with a tiny anisotropy. r²SCAN has no unique form for spins that can tilt. On 60 random magnets with small cells, in the DFT code but with older PAW data and coarser k-meshes, the spin–orbit part in its multicollinear form, which we trust less, differed from the projected form's by a median of 21%, and had the other sign for 6. In the projected form, second variation came within 10% of self-consistent runs for 56 of the 58 of those that had both."}, "notes": ["In the calculated order, spins are opposed in all of the V–V pairs at 6.39 Å and in none at 6.60 Å. The real crystal's pattern can be another.", "Spin–orbit coupling is added to the collinear state by second variation. In r²SCAN the spin moments within atomic spheres are V ±2.42 μB. This calculation leaves out the U, so its moments and gap differ from the ground state's. Without spin–orbit coupling, and on a rough k-mesh, the gap is about 1.3 eV.", "The anisotropy is for 0 K, and includes the dipolar energy. We haven't tested the orbital moments against measurements.", "The remaining notes are on the crystal's structure and ground state.", "In our tests on five chlorides and bromides, the gap in r²SCAN with a U was up to 1.5 eV too narrow.", "r²SCAN+U+rVV10 can choose the wrong magnetic order, or give one to a crystal that really has none."], "caution": "Some of these results are doubtful; see the notes after them.", "values": {"anisotropy_constant_MJ_per_m3": 0.017, "anisotropy_energy_meV_per_magnetic_atom": 0.025, "easy_axis": "c", "direction_is_clear_of_the_known_error": false, "orbital_moments_μB": {"spins along c": {"V": -0.006}, "spins along [1 −1 0]": {"V": -0.003}}}, "structure": {"cell": {"a": 6.601, "c": 6.391}, "sites": [["Zr", "1a", 0, 0, 0], ["V", "1b", 0, 0, 0.5], ["Br", "6k", 0.317, 0, 0.251]], "relaxed_in": "r²SCAN+U+rVV10 (U = 1 eV on V)", "starting_structure": "a calculated one from the Open Quantum Materials Database"}, "ground_state": {"method": "r²SCAN+U+rVV10", "program": "dft", "energy_above_hull_meV_per_atom": 17, "magnetic_order": "antiferromagnetic"}, "notes_on_the_results": {"notes": ["The easy axis comes out as c. Spins at right angles to it, along [1 −1 0], cost 0.0252 meV per magnetic atom more, so K = 0.0168 MJ/m³, to within about 0.0001 from the k-points and their smearing. K is less than semilocal functionals usually miss by in an insulator, so which direction is easier isn't settled.", "In meV per magnetic atom, the energy along [1 −1 0] less that along c is made of +0.0368 from spin–orbit coupling in second variation and −0.0115 from the dipolar fields between the atoms (without a sample's shape). Half the change in each element's spin–orbit energy is Zr +0.0468, V +0.0168, Br −0.0257. That splits what two elements cause together equally between them, and would add up to the first part if second order were exact.", "Orbital moments are means over a site's atoms, projected on orthogonalised (Löwdin) atomic orbitals, in second variation, and positive where parallel to the atom's spin.", "The dipolar part is summed over the spin density of the run without spin–orbit coupling. It leaves out each atom's field on itself, taking an atom to be all the points that lie nearest to it. With touching spheres as the atoms, it would be −0.0121 meV per magnetic atom, in place of −0.0115.", "In its projected form, r²SCAN sees the spin density only along the direction that is being tested, so a tilt of the spins away from that direction has no exchange field.", "The finest k-mesh has 256 points, with a smearing of 0.05 eV. The directions are compared by their free energies at that smearing. The PAW data and the cutoff, of 429 eV, are the defaults of the DFT code."]}, "run_times": {"this_property": ["r²SCAN single point (16 atoms, 32 k-points, spin-polarised): 17 s on 4 vCPUs (Intel Xeon).", "NumPy and SciPy, dipolar sum over the spin density: 14 s on 4 vCPUs (Intel Xeon).", "r²SCAN single point with force-theorem magnetic anisotropy, continued from the converged state, 2 runs (16 atoms, 32 k-points, spin-polarised): 38 s and 1.7 min (256-point k-mesh for the non-self-consistent bands) on 4 vCPUs (Intel Xeon).", "Together these used 11 vCPU-minutes."]}}